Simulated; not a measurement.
{"formula": "Ca2N2Se", "space_group": "P-1", "property": "orbital make-up of the electronic states", "method": {"name": "r²SCAN, with Löwdin's projections of the states", "program": "our DFT code", "known_error": "In our tests on 61 crystals, our DFT code and VASP agreed within 0.05 eV on a centre and 1 point on a share nine times in ten, but another choice of orbitals often changes a share by 10 to 60% of itself, and typically moves a centre by 0.1 eV, or by 0.3 for an early metal's d and 0.7 for a metal's p."}, "notes": ["Our DFT code projects the states on free atoms' orbitals, made orthogonal by Löwdin's method, and our own script averages over energy, so counts and shares are approximate.", "A shell's centre is the mean energy of the middle 80% of its filled states, over all its element's atoms, and its marks are the means around their 10% and 90% points. Its count includes its share of the bonds, so a formally empty shell has one too.", "What a shell has below the lowest energy that is counted, as in the 2s bands of N, O and F, is left out, so its count can be short.", "Energies are from the valence-band top, and states are counted down to −12 eV. A shell may have gaps between its marks, so its centre is a mean and needn't be a level. Weight in a distant band can pull a mark far out, and the centre too.", "The shares of the highest filled and the lowest empty state are means over any states that are degenerate with them. Those within 0.3 eV can differ, since a flatter band nearby can outweigh that state.", "The rest of the states lies in shells that aren't named, such as most elements' outer s, or in no orbital, as between the atoms. Most metals' empty p shells aren't projected on, so their neighbours' counts and shares take in part of that weight.", "The empty d shell of Ca is projected on for the shares, and not for the counts.", "The d shell of Ca is wide enough to take in part of the neighbours' states, so its weight in the filled states can be too high.", "These states are calculated without spin–orbit coupling, which would split Se 4p.", "The remaining notes are on the crystal's structure and ground state.", "Where the moments lie on non-metals, the gap in r²SCAN can be far narrower than a hybrid functional's.", "r²SCAN can choose the wrong magnetic order, or give one to a crystal that really has none."], "values": {"filled_shells": {"N 2p": {"electrons_per_atom": 3.8, "centre_eV": -5.25, "lower_mark_eV": -8.3, "upper_mark_eV": -0.3}, "Se 4p": {"electrons_per_atom": 5.4, "centre_eV": -2.52, "lower_mark_eV": -3.4, "upper_mark_eV": -1.6}}, "shares_within_0.3_eV_of_the_valence_band_top_percent": {"N 2p": 79, "Ca 3d": 12, "Se 4p": 5, "the rest": 4}, "shares_within_0.3_eV_of_the_conduction_band_bottom_percent": {"N 2p": 61, "Ca 3d": 30, "Se 4p": 4, "the rest": 4}, "shares_of_the_highest_filled_state_percent": {"N 2p": 82, "Ca 3d": 10, "Se 4p": 6, "the rest": 3}, "shares_of_the_lowest_empty_state_percent": {"N 2p": 57, "Ca 3d": 34, "Se 4p": 4, "the rest": 5}}, "structure": {"cell": {"a": 4.012, "b": 6.845, "c": 7.146, "alpha": 78.82, "beta": 88.46, "gamma": 74.44}, "sites": [["Ca", "2i", 0.0577, 0.2789, 0.3682], ["Ca", "2i", 0.3272, 0.7374, 0.1178], ["N", "2i", 0.136, 0.4557, 0.9638], ["N", "2i", 0.4039, 0.5042, 0.4296], ["Se", "2i", 0.2886, 0.0021, 0.7418]], "relaxed_in": "r²SCAN", "starting_structure": "a calculated one from the Alexandria database"}, "ground_state": {"method": "r²SCAN", "program": "our DFT code", "energy_above_hull_meV_per_atom": 45, "magnetic_order": "antiferromagnetic"}, "notes_on_the_results": {"notes": ["The remaining notes are on the crystal's structure and ground state.", "The crystal's relaxation began in space group C2/c with 10 atoms in the primitive cell, and didn't keep that symmetry."]}, "run_times": {"this_property": ["Our DFT code, r²SCAN single point with density of states, 2 runs (20 atoms, 100 k-points, 648-point k-mesh for the density of states, spin-polarised): 98 s to 1.7 min each on 16 vCPUs (AMD EPYC).", "Of these, the runs added for the analysis of the shells (methods run: r²SCAN) used 27 vCPU-minutes.", "Of these, the runs added for the analysis of the band edges (methods run: r²SCAN) used 26 vCPU-minutes.", "A calculation may also rest on runs that weren't added for it."]}}